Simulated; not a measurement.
{"formula": "ScPt3", "space_group": "Pm-3m", "property": "relaxed structure and ground state", "method": {"name": "LDA", "program": "dft", "in_general": "The crystal is relaxed with density functional theory in a plane-wave PAW code, using LDA, the local density approximation, with spin. DFT starts from a learned potential's guess (PET-MAD or PET-OMat) where that lies near the starting structure, and from the starting structure too where the guess goes far. A few collinear magnetic orders are tried wherever a moment survives, and the relaxation keeps the starting symmetry unless such an order lowers it. All this is at 0 K, for perfectly ordered crystals, without zero-point energy, spin–orbit coupling, a Hubbard U or long-range dispersion forces.", "caveats": ["Its PAW files were made for PBE, and in tests two programs' LDA formation energies typically differed by 0.01 eV per atom, and by 0.02 in oxides."]}, "values": {"volume_Å3_per_atom": 15.08, "density_g_per_cm3": 17.35, "formation_energy_eV_per_atom": -1.102, "band_gap_eV": 0.0, "magnetic_order": "none"}, "structure": {"cell": {"a": 3.922}, "sites": [["Sc", "1a", 0, 0, 0], ["Pt", "3c", 0, 0.5, 0.5]], "relaxed_in": "LDA", "starting_structure": "a measured one from the Crystallography Open Database", "before_relaxation": {"space_group": "Pm-3m", "cell": {"a": 3.954}, "sites": [["Sc", "1a", 0, 0, 0], ["Pt", "3c", 0, 0.5, 0.5]]}}, "measured": ["Measured at an unlisted temperature: a = 3.954 Å (Bronger, Journal of the Less-Common Metals 12, 63, 1967; COD 1523300). The relaxed volume is 2.4% smaller."], "notes_on_the_results": {"notes": ["Relaxed ScPt₃: space group Pm-3m, 4 atoms in the primitive cell, 15.08 Å³ per atom, 17.35 g/cm³", "Neighbours: Sc has 12 Pt at 2.77 Å [cuboctahedron]. Pt has 4 Sc at 2.77 Å and 8 Pt at 2.77 Å [cuboctahedron]. The shortest Sc–Sc distance is 3.92 Å.", "Formation energy: −1.102 eV per atom, from hcp Sc (space group P6_3/mmc) and fcc Pt (space group Fm-3m).", "Magnetism: no moments. No lower state came from starting with parallel spins.", "Band gap (LDA): none, so it is a metal. The density of states at the Fermi level, averaged over about 0.1 eV, is 0.70 per eV per atom."]}, "run_times": {"this_calculation": ["LDA single point, 4 runs (4 atoms): from 3 s (9×9×9 k-mesh, spin-polarised, light settings) to 11 s (128 k-points, spin-polarised) on 4 vCPUs, summing to 27 s.", "LDA relaxation, 2 runs (4 atoms, 4 steps): 7 s (3,456 k-points) and 11 s (686 k-points) on 4 vCPUs.", "LDA single point with band energies (4 atoms, 686 k-points, bands at 140 k-points): 4 s on 4 vCPUs (AMD EPYC).", "Together these used 3.3 vCPU-minutes."]}}